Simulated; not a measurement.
{"formula": "Nb5Si3", "space_group": "I4/mcm", "property": "relaxed structure and ground state", "method": {"name": "r²SCAN", "program": "ABINIT 10.8.3", "in_general": "The crystal is relaxed with density functional theory in ABINIT, a plane-wave PAW code, using r²SCAN, a meta-GGA functional, with spin. DFT starts from a learned potential's guess (PET-MAD or PET-OMat) where that lies near the starting structure, and from the starting structure too where the guess goes far. A few collinear magnetic orders are tried wherever a moment survives, and the relaxation keeps the starting symmetry unless such an order lowers it. All this is at 0 K, for perfectly ordered crystals, without zero-point energy, spin–orbit coupling, a Hubbard U or long-range dispersion forces. ABINIT's PAW files are the JTH set, which was made with PBE."}, "structure": {"cell": {"a": 6.582, "c": 11.873}, "sites": [["Nb", "4c", 0, 0, 0], ["Nb", "16l", 0.1664, 0.6664, 0.1488], ["Si", "4a", 0, 0, 0.25], ["Si", "8h", 0.3714, 0.8714, 0]], "relaxed_in": "r²SCAN", "starting_structure": "a measured one from the Crystallography Open Database", "before_relaxation": {"space_group": "I4/mcm", "cell": {"a": 6.57, "c": 11.884}, "sites": [["Nb", "4c", 0, 0, 0], ["Nb", "16l", 0.166, 0.666, 0.15], ["Si", "4a", 0, 0, 0.25], ["Si", "8h", 0.375, 0.875, 0]]}}, "values": {"volume_Å3_per_atom": 16.08, "density_g_per_cm3": 7.09, "formation_energy_eV_per_atom": -0.737, "band_gap_eV": 0.0, "magnetic_order": "none"}, "measured": ["Measured at an unlisted temperature: a = 6.570 Å and c = 11.884 Å (Monatshefte für Chemie 86, 859, 1955; COD 1528784). The relaxed volume is 0.3% larger. In the measured cell, the relaxed fractional coordinates put every atom within 0.04 Å of its measured place."], "notes_on_the_results": {"notes": ["Relaxed Nb₅Si₃: space group I4/mcm, 16 atoms in the primitive cell, 16.08 Å³ per atom, 7.09 g/cm³", "Neighbours: Nb1 has 6 Si (4 at 2.59 and 2 at 2.97 Å) and 8 Nb at 3.02 Å. Nb2 has 5 Si (1 at 2.60, 2 at 2.64 and 2 at 2.73 Å) and 11 Nb at 2.86 to 3.53 Å. Si1 has 10 Nb (8 at 2.73 and 2 at 2.97 Å). Si2 has 1 Si at 2.39 Å and 8 Nb (2 at 2.59, 2 at 2.60 and 4 at 2.64 Å).", "Formation energy: −0.737 eV per atom, from bcc Nb (space group Im-3m) and Si (space group Fd-3m).", "Magnetism: no moments. No lower state came from starting with parallel spins.", "Band gap (r²SCAN): none, so it is a metal. The density of states at the Fermi level, averaged over about 0.1 eV, is 0.36 per eV per atom."]}, "run_times": {"this_calculation": ["ABINIT, r²SCAN single point, 4 runs (16 atoms): from 3.2 min (16 k-points, spin-polarised, light settings) to 9.8 min (200 k-points) on 16 vCPUs, summing to 26 min.", "The learned potential PET-OMat, finite-difference Hessian to precondition DFT's relaxation, 2 runs (16 atoms): 12 to 13 s each on 4 vCPUs.", "ABINIT, r²SCAN relaxation, 2 runs (16 atoms): 7.1 min (75 k-points, 3 steps) and 18 min (200 k-points, 2 steps) on 16 vCPUs.", "ABINIT, r²SCAN single point with band energies (16 atoms, 200 k-points, bands at 61 k-points): 9.9 min on 16 vCPUs (Intel Xeon).", "Together these used 16 vCPU-hours."]}}